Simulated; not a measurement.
{"formula": "K2Cd3Br8", "space_group": "C2/m", "property": "refractive index and optical absorption", "method": {"name": "r²SCAN+rVV10 by independent particles, moved to HSE06's gap, without excitons, local fields, phonons or spin–orbit coupling", "program": "dft", "known_error": "In our tests on 54 crystals with direct gaps over 1.2 eV, it missed the refractive index measured below the gap by 3% on average, while Abbe numbers were about a quarter too high, and absorption near the edge was often only half the measured."}, "notes": ["The onsets rest on HSE06's gap, which is too narrow in such halides, and leave out excitons, which lower a real edge and so take back part of that error. In our tests on five, that gap lay from 1.5 eV under the measured edge of absorption to 0.3 above it.", "The remaining notes are on the crystal's structure and ground state.", "The gap of a halide in r²SCAN+rVV10 is typically 25 to 35% too narrow, by our tests."], "caution": "Some of these results are doubtful; see the notes after them.", "structure": {"cell": {"a": 15.673, "b": 8.107, "c": 7.072, "beta": 107.77}, "sites": [["K", "4i", 0.2611, 0, 0.833], ["Cd", "2a", 0, 0, 0], ["Cd", "4h", 0, 0.2597, 0.5], ["Br", "4i", 0.104, 0, 0.4042], ["Br", "4i", 0.3864, 0, 0.5503], ["Br", "8j", 0.1019, 0.2377, 0.8957]], "relaxed_in": "r²SCAN+rVV10", "starting_structure": "a calculated one from the Alexandria database"}, "values": {"refractive_index_at_long_wavelengths": 1.81, "electronic_permittivity": 3.29, "refractive_index_at_589_nm": 1.86, "refractive_index_at_589_nm_by_polarisation": {"nearly perpendicular to the bc plane": 1.85, "at 3° from c": 1.86, "along b": 1.86}, "birefringence_at_long_wavelengths": 0.016, "birefringence_at_589_nm": 0.019, "abbe_number": 27, "onset_of_direct_absorption_at_1_per_μm_eV": 4.4, "onset_above_band_gap_eV": 0.23, "onset_of_direct_absorption_at_10_per_μm_eV": 5.1, "direct_absorption_at_589_nm_per_μm": 0, "efficiency_of_an_ideal_solar_cell_0.5_μm_thick_by_direct_absorption_percent": 0.0}, "ground_state": {"method": "r²SCAN+rVV10", "program": "dft", "energy_above_hull_meV_per_atom": 34, "magnetic_order": "none"}, "notes_on_the_results": {"notes": ["Every transition is moved up by 0.64 eV, which makes the least direct gap 4.19 eV, as in HSE06. That is also its band gap, to within 0.02 eV.", "The transition across r²SCAN+rVV10's least direct gap, at Γ, is forbidden or nearly so: its Kane energy 2|p|²/m is under 0.01 eV. The first transition at that point whose mean Kane energy is 1 eV or more lies 0.20 eV higher.", "Some polarisation reaches 1 per μm at 4.37 eV, and at 4.60 eV all of them do, a spread of 0.23 eV. The first polarisation lies at 9° from c and the last at 8° from a, 89° apart.", "Up to 11 eV, the mean ε₂, smoothed by 0.1 eV, has peaks of 5.5 at 7.6 eV and 3.9 at 9.6 eV.", "Spin–orbit coupling, which is left out, narrows the band gap by 0.09 eV, and may move the onsets by as much."]}, "run_times": {"this_property": ["HSE06 single point with band energies (13 atoms, 16 k-points, bands at 5 k-points): 19 s on 16 vCPUs (AMD EPYC).", "r²SCAN+rVV10 single point with independent-particle optics (13 atoms, 48 k-points, 141 bands, k·p interpolation between the k-points): 62 s on 4 vCPUs (AMD EPYC).", "r²SCAN+rVV10 single point with independent-particle optics (13 atoms, 48 k-points, 1 k-point for the optics, 35 empty bands): 31 s on 4 vCPUs (AMD EPYC).", "Together these used 11 vCPU-minutes."]}}